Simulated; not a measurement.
{"formula": "SrCu2O2", "space_group": "I4_1/amd", "property": "relaxed structure and ground state", "method": {"name": "r²SCAN0", "program": "dft", "in_general": "The crystal is relaxed with density functional theory in a plane-wave PAW code, using r²SCAN0, a hybrid of r²SCAN with a quarter of exact exchange, with spin. DFT starts from a learned potential's guess (PET-MAD or PET-OMat) where that lies near the starting structure, and from the starting structure too where the guess goes far. A few collinear magnetic orders are tried wherever a moment survives, and the relaxation keeps the starting symmetry unless such an order lowers it. All this is at 0 K, for perfectly ordered crystals, without zero-point energy, spin–orbit coupling, a Hubbard U or long-range dispersion forces. Here r²SCAN relaxes each crystal first and searches its magnetic orders. r²SCAN0 then relaxes it again on a coarser k-mesh, and its energy is corrected to the usual mesh by the change that r²SCAN shows between the two. In HSE06, where we tested it, that leaves an error of about 2 meV per atom in an insulator, and up to 20 in a metal. Where both functionals give a crystal no moments and a gap of over 0.15 eV, and r²SCAN shows that the coarser mesh displaces its structure, that is corrected in the same way.", "caveats": ["r²SCAN0 is meant for wide gaps. In our tests, those that it put under 5 eV were 0.8 eV too wide on average."]}, "values": {"volume_Å3_per_atom": 14.48, "density_g_per_cm3": 5.66, "formation_energy_eV_per_atom": -1.579, "band_gap_eV": 4.13, "least_direct_gap_eV": 4.13, "magnetic_order": "none"}, "structure": {"origin_choice": 2, "cell": {"a": 5.435, "c": 9.801}, "sites": [["Sr", "4a", 0, 0.75, 0.125], ["Cu", "8d", 0, 0, 0.5], ["O", "8e", 0, 0.25, 0.1249]], "relaxed_in": "r²SCAN0", "starting_structure": "a calculated one from the Materials Project", "before_relaxation": {"space_group": "I4_1/amd", "origin_choice": 2, "cell": {"a": 5.451, "c": 9.829}, "sites": [["Sr", "4a", 0, 0.75, 0.125], ["Cu", "8d", 0, 0, 0.5], ["O", "8e", 0, 0.25, 0.1248]]}}, "notes_on_the_results": {"notes": ["Relaxed SrCu₂O₂: space group I4_1/amd, 10 atoms in the primitive cell, 14.48 Å³ per atom, 5.66 g/cm³", "Neighbours: Sr has 6 O (2 at 2.45 and 4 at 2.72 Å) [SrO₆ octahedron, uneven bonds]. Cu has 2 O at 1.83 Å (180° apart) and 2 Cu at 2.72 Å. O has 2 Cu at 1.83 Å (96° apart) and 3 Sr (1 at 2.45 and 2 at 2.72 Å). The shortest Sr–Cu distance is 3.28 Å and Sr–Sr 3.66 Å.", "Formation energy: −1.579 eV per atom, from fcc Sr (space group Fm-3m, ferromagnetic in the lowest state that our search found in r²SCAN0, unlike the real metal), fcc Cu (space group Fm-3m) and O₂ molecules.", "Magnetism: no moments.", "r²SCAN had relaxed the crystal to 14.60 Å³ per atom.", "Band gap (r²SCAN0): 4.13 eV, direct, at Γ. On this structure r²SCAN's gap is 2.09 eV, and direct. r²SCAN0 is meant for wide gaps. In our tests, those that it put under 5 eV were 0.8 eV too wide on average."]}, "run_times": {"this_calculation": ["r²SCAN single point, 4 runs (10 atoms): from 6 s (32 k-points) to 14 s (245 k-points) on 4 vCPUs, summing to 36 s.", "r²SCAN relaxation (10 atoms, 75 k-points, 4 steps): 12 s on 4 vCPUs (Intel Xeon 6975P-C).", "r²SCAN0 relaxation (10 atoms, 32 k-points, 5 steps): 21 s on 16 vCPUs (AMD EPYC).", "r²SCAN single point with band energies, 2 runs (10 atoms, 75 k-points): 5 s (bands at 3 k-points) and 13 s (bands at 61 k-points) on 4 vCPUs (AMD EPYC).", "r²SCAN0 single point (10 atoms, 75 k-points): 14 s on 16 vCPUs (AMD EPYC).", "Together these used 14 vCPU-minutes."]}}